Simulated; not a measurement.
{"material": "amorphous Ga₀.₆Y₀.₄O₁.₅ on SiGe", "family": "amorphous insulators on silicon, germanium and other cubic channels", "design": {"channel": "SiGe", "host": "Ga", "guest": "Y", "share": 0.4, "nitrogen": 0}, "what": "one cell of amorphous Ga₀.₆Y₀.₄O₁.₅", "formula": "Ga26Y18O66", "method": "Quenched from the melt with the learned potential PET-MAD, which also gave the vibrations, and relaxed with its cell in r²SCAN (our DFT code). The gap with vibrations is from one snapshot, so its difference from the gap at rest is noisy. A gap is at Γ. It passes over one filled level for every 20 anions, and up to as many empty ones that are spread over fewer than ten atoms. The optical permittivity is from r²SCAN in VASP.", "check_against_measurements": {"summary": "This method failed its check, against internal photoemission from one group on 12 channels and photoemission from seven groups on silicon. Between channels, a change in the insulator's conduction edge over the channel's valence edge was 0.68 eV off (root mean square), where 0.5 was allowed and predicting no change gives 0.70. A change of insulator was 0.69 eV off for electrons, against 0.64, and 0.87 for holes, against 0.92. Without silica, both were about twice as far off as predicting no change. Against internal photoemission, the conduction edges of insulators other than silica lay 0.5 eV too low on silicon, on average, and 0.5 eV too high on germanium. Barriers for holes were 0.7 eV too high on average, and Al₂O₃'s and HfO₂'s on silicon 0.9 to 2.3 eV too high. Nine of the alloy channels weren't compared, SiGe among them. The channel's gap, which the barrier for electrons subtracts, is unchecked, as are the density, the permittivity and the bonds.", "properties": {}}, "caveats": ["By our own rule, a cell is partly crystallised if its cations' strongest Bragg peak is over half a perfect crystal's. Glassy ones have 0.15 to 0.4 of it, and some lie between.", "The hybrid's gaps of these glasses can miss those of real films by about 2 eV either way. Silica's is 9.9 eV against a measured 8.9 (Afanas'ev and Stesmans, 2000)."], "quench_ps": 14.1, "partly_crystallised": false, "density_g_cm3": 4.881, "optical_permittivity_zz": 3.436, "gap_ev": {"r2scan": 3.48, "hse06": 4.562, "dielectric_dependent_pbe0": 5.688, "dielectric_dependent_pbe0_with_vibrations": 5.319}, "cations": {"Ga": {"anions_around": 4.269, "median_bond_angstrom": 1.864}, "Y": {"anions_around": 6.444, "median_bond_angstrom": 2.315}}, "largest_force_left_ev_angstrom": 0.046, "structure_from_learned_potential": {"lattice_angstrom": [[11.532, 0.0, 0.0], [0.0, 11.532, 0.0], [0.0, 0.0, 11.532]], "sites_fractional": [["Ga", 0.0402, 0.0981, 0.706], ["O", 0.3903, 0.8661, 0.3606], ["O", 0.7958, 0.4608, 0.0575], ["Ga", 0.2944, 0.2566, 0.0917], ["O", 0.6201, 0.2243, 0.7859], ["O", 0.5293, 0.4721, 0.5353], ["O", 0.4887, 0.7, 0.5988], ["Y", 0.7023, 0.399, 0.4606], ["O", 0.5789, 0.0946, 0.0055], ["O", 0.9355, 0.875, 0.1965], ["O", 0.3629, 0.3895, 0.1526], ["O", 0.8964, 0.3402, 0.4065], ["O", 0.7562, 0.7206, 0.2314], ["O", 0.1112, 0.8968, 0.401], ["Y", 0.6724, 0.8223, 0.8657], ["Ga", 0.8158, 0.8057, 0.1121], ["Y", 0.9438, 0.9898, 0.3636], ["O", 0.8875, 0.1109, 0.7695], ["Ga", 0.7411, 0.5662, 0.9547], ["Ga", 0.5472, 0.8627, 0.3268], ["O", 0.8009, 0.7111, 0.9836], ["Ga", 0.4192, 0.6023, 0.5008], ["Ga", 0.9455, 0.4309, 0.0416], ["O", 0.1712, 0.1657, 0.1421], ["Y", 0.8998, 0.5195, 0.6879], ["O", 0.0314, 0.9443, 0.6701], ["O", 0.3488, 0.2917, 0.6315], ["O", 0.2061, 0.6241, 0.1935], ["O", 0.1375, 0.1339, 0.8265], ["Ga", 0.626, 0.6227, 0.2194], ["Y", 0.2071, 0.215, 0.4949], ["O", 0.2412, 0.9002, 0.833], ["O", 0.1928, 0.9226, 0.1823], ["O", 0.1734, 0.7315, 0.5562], ["Ga", 0.5725, 0.8431, 0.6059], ["Ga", 0.3327, 0.4343, 0.7004], ["O", 0.4092, 0.1144, 0.8194], ["Y", 0.0512, 0.8267, 0.8178], ["O", 0.2996, 0.0815, 0.3831], ["O", 0.6982, 0.7533, 0.6842], ["O", 0.076, 0.5209, 0.9996], ["Y", 0.2792, 0.9125, 0.5099], ["Ga", 0.131, 0.415, 0.8898], ["O", 0.2933, 0.5267, 0.5717], ["O", 0.7658, 0.4849, 0.8139], ["Ga", 0.1973, 0.0606, 0.2616], ["Ga", 0.4762, 0.0158, 0.0959], ["Ga", 0.3613, 0.8289, 0.914], ["Y", 0.0498, 0.1838, 0.9936], ["O", 0.8985, 0.8316, 0.4849], ["Ga", 0.0469, 0.7638, 0.4633], ["O", 0.0465, 0.2171, 0.5983], ["O", 0.9804, 0.3523, 0.8895], ["Y", 0.7272, 0.118, 0.1367], ["Ga", 0.1656, 0.6445, 0.0433], ["Ga", 0.8621, 0.0142, 0.9204], ["O", 0.8714, 0.1369, 0.2529], ["Ga", 0.984, 0.2546, 0.2826], ["O", 0.6539, 0.9721, 0.6937], ["O", 0.3959, 0.1458, 0.1499], ["O", 0.8608, 0.8838, 0.8257], ["O", 0.9975, 0.3194, 0.1377], ["O", 0.5705, 0.0038, 0.2394], ["O", 0.3807, 0.6086, 0.3516], ["O", 0.4999, 0.3378, 0.9807], ["O", 0.0799, 0.7693, 0.0038], ["O", 0.7648, 0.5511, 0.5618], ["O", 0.8158, 0.3305, 0.6306], ["O", 0.4917, 0.832, 0.8325], ["O", 0.3591, 0.3152, 0.3883], ["O", 0.396, 0.8884, 0.0615], ["O", 0.0135, 0.9941, 0.9828], ["Y", 0.8338, 0.9383, 0.6402], ["O", 0.2028, 0.4899, 0.7741], ["Y", 0.3343, 0.7685, 0.2137], ["Y", 0.4504, 0.5356, 0.9552], ["Y", 0.7942, 0.2763, 0.8198], ["O", 0.1146, 0.3755, 0.3556], ["O", 0.6749, 0.5385, 0.3449], ["Y", 0.6099, 0.5801, 0.6985], ["Y", 0.2696, 0.472, 0.2939], ["O", 0.6069, 0.2636, 0.2285], ["O", 0.6035, 0.6283, 0.8959], ["O", 0.757, 0.9397, 0.0358], ["O", 0.0518, 0.4736, 0.582], ["O", 0.5648, 0.2262, 0.4959], ["O", 0.8547, 0.0829, 0.5088], ["O", 0.5282, 0.7481, 0.2136], ["Ga", 0.4496, 0.3374, 0.5164], ["Ga", 0.5301, 0.3649, 0.1374], ["O", 0.0774, 0.1367, 0.3542], ["O", 0.4568, 0.4867, 0.7767], ["Y", 0.7799, 0.6905, 0.424], ["O", 0.0289, 0.6554, 0.7353], ["Ga", 0.0613, 0.8942, 0.1002], ["O", 0.6438, 0.8338, 0.4493], ["Ga", 0.2679, 0.0528, 0.7803], ["Ga", 0.5168, 0.2005, 0.9037], ["Y", 0.5282, 0.1052, 0.6605], ["Ga", 0.1505, 0.5927, 0.6386], ["O", 0.3142, 0.6765, 0.9781], ["O", 0.564, 0.5205, 0.1147], ["O", 0.8363, 0.1653, 0.9848], ["O", 0.9749, 0.6235, 0.4061], ["Ga", 0.0095, 0.4684, 0.4296], ["O", 0.4561, 0.9519, 0.576], ["O", 0.22, 0.3067, 0.9612], ["Y", 0.4733, 0.1557, 0.3293], ["Ga", 0.8995, 0.2301, 0.5409], ["O", 0.2441, 0.0679, 0.6204]]}, "structure_after_r2scan": {"lattice_angstrom": [[11.658, -0.385, -0.265], [-0.385, 11.171, 0.022], [-0.265, 0.022, 11.693]], "sites_fractional": [["Ga", 0.029, 0.1022, 0.7151], ["O", 0.4293, 0.8961, 0.3224], ["O", 0.7895, 0.3891, 0.0206], ["Ga", 0.3226, 0.2589, 0.0921], ["O", 0.6107, 0.2402, 0.792], ["O", 0.518, 0.5101, 0.5335], ["O", 0.4269, 0.7722, 0.5753], ["Y", 0.696, 0.3868, 0.4176], ["O", 0.5935, 0.1009, 0.0067], ["O", 0.9396, 0.8877, 0.1946], ["O", 0.3817, 0.3956, 0.18], ["O", 0.8828, 0.3435, 0.4165], ["O", 0.7318, 0.7833, 0.2585], ["O", 0.1106, 0.9074, 0.412], ["Y", 0.6514, 0.8341, 0.8447], ["Ga", 0.8104, 0.8113, 0.1252], ["Y", 0.9425, 0.9915, 0.3677], ["O", 0.8815, 0.0962, 0.7738], ["Ga", 0.7328, 0.5364, 0.9696], ["Ga", 0.5838, 0.8507, 0.2899], ["O", 0.7846, 0.6475, 0.088], ["Ga", 0.404, 0.6258, 0.5085], ["Ga", 0.9449, 0.4051, 0.0248], ["O", 0.1934, 0.1605, 0.1365], ["Y", 0.9041, 0.4981, 0.6836], ["O", 0.0224, 0.9437, 0.6784], ["O", 0.3706, 0.2947, 0.6412], ["O", 0.1928, 0.6265, 0.1969], ["O", 0.1478, 0.1392, 0.8196], ["Ga", 0.6535, 0.6282, 0.189], ["Y", 0.2129, 0.1969, 0.505], ["O", 0.2311, 0.8931, 0.8379], ["O", 0.1939, 0.9128, 0.1895], ["O", 0.1703, 0.7334, 0.5562], ["Ga", 0.5658, 0.8648, 0.5764], ["Ga", 0.3404, 0.4378, 0.7108], ["O", 0.4116, 0.094, 0.8258], ["Y", 0.0414, 0.818, 0.8198], ["O", 0.3024, 0.0776, 0.3879], ["O", 0.6723, 0.7496, 0.6575], ["O", 0.0625, 0.5161, 0.988], ["Y", 0.2985, 0.9008, 0.4962], ["Ga", 0.1362, 0.415, 0.8909], ["O", 0.2958, 0.5368, 0.5903], ["O", 0.7761, 0.4846, 0.8162], ["Ga", 0.2045, 0.0609, 0.2611], ["Ga", 0.4925, 0.0278, 0.1054], ["Ga", 0.3448, 0.8333, 0.9276], ["Y", 0.0668, 0.1766, 0.9928], ["O", 0.8956, 0.8343, 0.4952], ["Ga", 0.0402, 0.7701, 0.4729], ["O", 0.05, 0.2054, 0.5926], ["O", 0.9887, 0.3325, 0.8797], ["Y", 0.7395, 0.1593, 0.1372], ["Ga", 0.1497, 0.6415, 0.0501], ["Ga", 0.8641, 0.9948, 0.9221], ["O", 0.8716, 0.1437, 0.266], ["Ga", 0.9958, 0.2593, 0.2787], ["O", 0.6324, 0.9719, 0.6972], ["O", 0.4157, 0.1448, 0.1758], ["O", 0.8491, 0.8592, 0.8204], ["O", 0.0003, 0.3006, 0.1263], ["O", 0.609, 0.0102, 0.2257], ["O", 0.3556, 0.6322, 0.3606], ["O", 0.4604, 0.3056, 0.0024], ["O", 0.059, 0.7593, 0.0068], ["O", 0.7622, 0.5322, 0.5605], ["O", 0.8329, 0.3108, 0.6522], ["O", 0.471, 0.7783, 0.8678], ["O", 0.3169, 0.3374, 0.4149], ["O", 0.3947, 0.9045, 0.0626], ["O", 0.0188, 0.9825, 0.9754], ["Y", 0.8248, 0.9365, 0.6401], ["O", 0.2088, 0.4841, 0.7751], ["Y", 0.3397, 0.7685, 0.2061], ["Y", 0.4645, 0.5967, 0.9469], ["Y", 0.7956, 0.2643, 0.8311], ["O", 0.0848, 0.3983, 0.3312], ["O", 0.6825, 0.5463, 0.3225], ["Y", 0.6309, 0.5614, 0.7018], ["Y", 0.2602, 0.4738, 0.2905], ["O", 0.6328, 0.2912, 0.2393], ["O", 0.6411, 0.6407, 0.8868], ["O", 0.7512, 0.9073, 0.0124], ["O", 0.0512, 0.4731, 0.5728], ["O", 0.5535, 0.2554, 0.4866], ["O", 0.8468, 0.0789, 0.5077], ["O", 0.5255, 0.7222, 0.1824], ["Ga", 0.4411, 0.3618, 0.5102], ["Ga", 0.5327, 0.3672, 0.1424], ["O", 0.0883, 0.1408, 0.3453], ["O", 0.4666, 0.4997, 0.7891], ["Y", 0.7643, 0.6911, 0.4422], ["O", 0.0365, 0.6445, 0.7369], ["Ga", 0.0622, 0.888, 0.102], ["O", 0.6395, 0.835, 0.4428], ["Ga", 0.2633, 0.0458, 0.7789], ["Ga", 0.5154, 0.1973, 0.9071], ["Y", 0.5044, 0.1286, 0.6605], ["Ga", 0.154, 0.5917, 0.6418], ["O", 0.2974, 0.6809, 0.9957], ["O", 0.5919, 0.51, 0.0763], ["O", 0.8481, 0.1465, 0.9862], ["O", 0.9554, 0.6333, 0.4072], ["Ga", 0.9961, 0.4793, 0.4247], ["O", 0.4858, 0.0035, 0.5213], ["O", 0.2199, 0.3193, 0.9798], ["Y", 0.4883, 0.0996, 0.3533], ["Ga", 0.9001, 0.2317, 0.5414], ["O", 0.2805, 0.0507, 0.6221]]}, "run_times": ["r²SCAN and HSE06 on the channel's crystal in our DFT code (8 atoms): 40 s on 16 vCPUs (AMD EPYC).", "melt, quench and vibrations of the glass with PET-MAD, 6 runs (110 atoms): 1,584 to 2,793 s each on 4 vCPUs (AMD EPYC).", "r²SCAN relaxation of the glass in our DFT code, 6 runs (110 atoms): 148 to 642 s each on 16 vCPUs (AMD EPYC).", "levels of the glass in our DFT code, once with HSE06 and twice with dielectric-dependent PBE0, 6 runs (110 atoms): 291 to 576 s each on 16 vCPUs (AMD EPYC).", "melt and quench of the insulator on the channel with PET-MAD, 10 runs (234 atoms): 599 to 1,434 s each on 16 vCPUs (AMD EPYC, Intel Xeon).", "r²SCAN relaxation of the stack in our DFT code, 10 runs (234 atoms): 164 to 559 s each on 16 vCPUs (AMD EPYC, Intel Xeon)."]}